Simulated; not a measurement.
{"formula": "Cs2AgInCl6", "space_group": "Fm-3m", "property": "relaxed structure and ground state", "method": {"name": "vdW-DF3-opt2", "program": "VASP 6.6.1", "in_general": "The crystal is relaxed with density functional theory in VASP, a plane-wave PAW code, using vdW-DF3-opt2, a nonlocal van der Waals functional, with spin. DFT starts from a learned potential's guess (PET-MAD or PET-OMat) where that lies near the starting structure, and from the starting structure too where the guess goes far. A few collinear magnetic orders are tried wherever a moment survives, and the relaxation keeps the starting symmetry unless such an order lowers it. All this is at 0 K, for perfectly ordered crystals, without zero-point energy, spin–orbit coupling or a Hubbard U. VASP gives the energies, forces and stresses, and our own optimiser moves the atoms and the cell, with the stress corrected for the finite cutoff."}, "structure": {"cell": {"a": 10.433}, "sites": [["Cs", "8c", 0.25, 0.25, 0.25], ["Ag", "4a", 0, 0, 0], ["In", "4b", 0.5, 0.5, 0.5], ["Cl", "24e", 0.2565, 0, 0]], "relaxed_in": "vdW-DF3-opt2", "starting_structure": "a measured one from the Crystallography Open Database", "before_relaxation": {"space_group": "Fm-3m", "cell": {"a": 10.469}, "sites": [["Cs", "8c", 0.25, 0.25, 0.25], ["Ag", "4a", 0, 0, 0], ["In", "4b", 0.5, 0.5, 0.5], ["Cl", "24e", 0.2602, 0, 0]]}}, "values": {"volume_Å3_per_atom": 28.39, "density_g_per_cm3": 4.1, "formation_energy_eV_per_atom": -1.587, "band_gap_eV": 0.84, "least_direct_gap_eV": 0.84, "magnetic_order": "none"}, "measured": ["Measured at 213 K: a = 10.469 Å (Tran et al., Materials Horizons, 2017; COD 1546186). The relaxed volume is 1.0% smaller. In the measured cell, the relaxed fractional coordinates put every atom within 0.04 Å of its measured place."], "notes_on_the_results": {"notes": ["Relaxed Cs₂AgInCl₆: space group Fm-3m, 10 atoms in the primitive cell, 28.39 Å³ per atom, 4.10 g/cm³", "Neighbours: Cs has 12 Cl at 3.69 Å [CsCl₁₂ cuboctahedron]. Ag has 6 Cl at 2.68 Å [AgCl₆ octahedron]. In has 6 Cl at 2.54 Å [InCl₆ octahedron]. Cl has 1 In at 2.54 Å, 1 Ag at 2.68 Å (In–Cl–Ag 180°) and 4 Cs at 3.69 Å.", "Formation energy: −1.587 eV per atom, from bcc Cs (space group Im-3m), fcc Ag (space group Fm-3m), tetragonal In (space group I4/mmm) and Cl₂ molecules.", "Magnetism: no moments survive from a start with parallel spins.", "Band gap (vdW-DF3-opt2): 0.84 eV, direct, at Γ."]}, "run_times": {"this_calculation": ["VASP, vdW-DF3-opt2 single point, 2 runs (10 atoms): 31 s (16 k-points, spin-polarised, light settings) and 51 s (4×4×4 k-mesh) on 16 vCPUs.", "The learned potential PET-OMat, finite-difference Hessian to precondition DFT's relaxation (10 atoms): 11 s on 4 vCPUs (Intel Xeon).", "VASP, vdW-DF3-opt2 relaxation (10 atoms, 3×3×3 k-mesh, 3 steps): 1.8 min on 16 vCPUs (AMD EPYC).", "VASP, vdW-DF3-opt2 single point with band energies (10 atoms, 4×4×4 k-mesh, bands at 34 k-points): 76 s on 16 vCPUs (AMD EPYC).", "Together these used 71 vCPU-minutes."]}}